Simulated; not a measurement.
{"formula": "K2CdZn2S4", "space_group": "C2/m", "property": "electric field gradients and quadrupole couplings", "method": {"name": "r²SCAN", "program": "dft", "known_error": "In our tests on 74 crystals, 83 quadrupole couplings of various elements lay typically 10% from the measured ones, and within 25% four times in five, though small ones can be far off."}, "notes": ["The gradients are for atoms at rest. Vzz is the tensor's principal value of largest size. A coupling is the size of eQVzz/h, for the isotope's tabulated quadrupole moment Q (Stone, IAEA, INDC(NDS)-0833, 2021). A site's number counts its element's sites in the structure's order.", "The remaining notes are on the crystal's structure and ground state.", "The gap in r²SCAN is typically 20 to 30% too narrow, by our tests."], "caution": "Some of these results are doubtful; see the notes after them.", "structure": {"cell": {"a": 15.468, "b": 3.86, "c": 7.374, "beta": 109.19}, "sites": [["K", "4i", 0.1236, 0, 0.5332], ["Cd", "2a", 0, 0, 0], ["Zn", "4i", 0.3271, 0, 0.0131], ["S", "4i", 0.2144, 0, 0.1833], ["S", "4i", 0.474, 0, 0.2238]], "relaxed_in": "r²SCAN", "starting_structure": "a calculated one from the Alexandria database"}, "values": {"sites": {"K": {"Vzz_1e21_V_per_m2": 0.65, "asymmetry": 0.92, "isotope": "39K", "quadrupole_coupling_size_MHz": 0.943, "highest_NQR_line_MHz": 0.534}, "Cd": {"Vzz_1e21_V_per_m2": 18.6, "asymmetry": 0.08}, "Zn": {"Vzz_1e21_V_per_m2": -3.52, "asymmetry": 0.86, "Vzz_axis": "towards a neighbouring S", "isotope": "67Zn", "quadrupole_coupling_size_MHz": 10.4, "highest_NQR_line_MHz": 2.81}, "S1": {"Vzz_1e21_V_per_m2": -2.8, "asymmetry": 0.84, "isotope": "33S", "quadrupole_coupling_size_MHz": 4.7, "highest_NQR_line_MHz": 2.61}, "S2": {"Vzz_1e21_V_per_m2": -3.2, "asymmetry": 0.96, "isotope": "33S", "quadrupole_coupling_size_MHz": 5.36, "highest_NQR_line_MHz": 3.07}}}, "ground_state": {"method": "r²SCAN", "program": "dft", "energy_above_hull_meV_per_atom": 9, "magnetic_order": "none"}, "notes_on_the_results": {"notes": ["Where the asymmetry is near 1, Vzz's sign and axis say little."]}, "run_times": {"this_property": ["r²SCAN single point with electric field gradients (9 atoms, 200 k-points): 21 s on 4 vCPUs (Intel Xeon)."]}}